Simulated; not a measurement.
{"formula": "KNa5Bi2", "space_group": "P3m1", "property": "spin–orbit splittings at the band edges", "method": {"name": "r²SCAN with spin–orbit coupling", "program": "dft", "known_error": "In our tests on 11 semiconductors with no atom heavier than tellurium, r²SCAN's split-off energies were typically 5% under the measured ones (in Carrier and Wei, arXiv:cond-mat/0403409), while its gaps are usually too narrow, and its spin splittings have had only one test against measurement (Sakano et al., arXiv:1205.3005)."}, "notes": ["The bands, and so the gap, were made self-consistent with spin–orbit coupling, with no atom moved.", "The remaining notes are on the crystal's structure and ground state.", "Without spin–orbit coupling, the gap in r²SCAN+rVV10 of a compound of Pb, Bi or Po can be far wider than the real one, as it is in PbTe and Bi₂Te₃.", "With spin–orbit coupling a gap in r²SCAN+rVV10 is usually too narrow, so it needn't be nearer the real one than the gap without."], "structure": {"cell": {"a": 5.465, "c": 10.056}, "sites": [["K", "1a", 0, 0, 0], ["Na", "1a", 0, 0, 0.3355], ["Na", "1b", "1/3", "2/3", 0.4924], ["Na", "1b", "1/3", "2/3", 0.8181], ["Na", "1c", "2/3", "1/3", 0.1989], ["Na", "1c", "2/3", "1/3", 0.6474], ["Bi", "1a", 0, 0, 0.6526], ["Bi", "1b", "1/3", "2/3", 0.1748]], "relaxed_in": "r²SCAN+rVV10", "starting_structure": "a calculated one from the Open Quantum Materials Database"}, "values": {"r²SCAN_gap_without_the_coupling_eV": 0.28, "r²SCAN_gap_with_the_coupling_eV": 0.0}, "ground_state": {"method": "r²SCAN+rVV10", "program": "dft", "energy_above_hull_meV_per_atom": 22, "magnetic_order": "none"}, "notes_on_the_results": {"notes": ["With the coupling any gap is under 0.05 eV in this functional, so there are no band edges to tell of."]}, "run_times": {"this_property": ["r²SCAN single point, 2 runs (8 atoms): 9 s (75 k-points) and 12 s (196 k-points) on 4 vCPUs (Intel Xeon).", "r²SCAN single point with band energies, 2 runs (8 atoms, 108 k-points): 11 s (bands at 6 k-points) and 22 s (bands at 69 k-points) on 4 vCPUs (Intel Xeon).", "r²SCAN+SOC single point with band energies (8 atoms, 75 k-points, with a search for the band edges over many further k-points): 23 s on 16 vCPUs (Intel Xeon).", "Together these used 9.7 vCPU-minutes."]}}